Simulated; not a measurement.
{"formula": "SrRuTaO6", "space_group": "P312", "property": "band gap", "method": {"name": "HSE06, without phonons or spin–orbit coupling", "program": "dft", "known_error": "In our one test on a magnet of a 4d or 5d metal HSE06's gap was about 2 eV wider than the measured one, and in 44 magnetic insulators of 3d metals it missed by 0.7 eV on average."}, "notes": ["Whether the gap is direct is judged in the zone of the magnetic cell, which is twice as large as the crystal's primitive cell and folds its bands.", "Excitations within a partly filled d shell can absorb light far below this gap.", "Spin–orbit coupling, which is left out, may change this gap.", "The remaining notes are on the crystal's structure and ground state.", "The magnetic orders were compared without spin–orbit coupling, which is strong on Ru, and can change which is lowest.", "r²SCAN can choose the wrong magnetic order, or give one to a crystal that really has none."], "caution": "The crystal's structure or ground state is in some doubt; see the notes after the results.", "values": {"band_gap_eV": 2.87, "gap_type": "indirect", "least_direct_gap_eV": 2.91, "band_gap_with_spin_orbit_eV": null}, "structure": {"cell": {"a": 5.239, "c": 5.355}, "sites": [["Sr", "1a", 0, 0, 0], ["Ru", "1d", "1/3", "2/3", 0.5], ["Ta", "1f", "2/3", "1/3", 0.5], ["O", "6l", 0.0046, 0.3794, 0.297]], "relaxed_in": "r²SCAN", "starting_structure": "a calculated one from the Alexandria database"}, "ground_state": {"method": "r²SCAN", "program": "dft", "energy_above_hull_meV_per_atom": 51, "band_gap_eV": 1.55, "band_gap_with_spin_orbit_eV": 1.53, "magnetic_order": "antiferromagnetic"}, "notes_on_the_results": {"notes": ["HSE06 with spin–orbit coupling isn't set up here for magnets. The change that the coupling makes in r²SCAN would leave a gap of 2.84 eV, but what it does to this partly filled shell there needn't hold in HSE06.", "The remaining notes are on the crystal's structure and ground state.", "A non-collinear magnetic order, of which none was calculated, is likely to be lower."]}, "run_times": {"this_property": ["HSE06 single point with band energies (18 atoms, 36 k-points, bands at 5 k-points, spin-polarised): 82 s on 16 vCPUs (AMD EPYC)."]}}